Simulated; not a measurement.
{"formula": "ZrSiTe", "space_group": "P4/nmm", "property": "optical response and colour of a metal", "method": {"name": "r²SCAN+rVV10", "program": "dft", "known_error": "In our tests on 21 metals, its reflectance near 633 nm missed the measured one by 4 percentage points in the median, but by 19 to 28 in copper, TiN and AuAl₂, and in an earlier test by 38 in VN."}, "notes": ["The spectrum is that of independent particles, without local fields or spin–orbit coupling. The free electrons' damping isn't calculated, but taken as 0.1 eV. The transitions between bands are smeared by 0.1 eV, and their lifetimes, which would smooth peaks and dips, are left out.", "A reflectance is a flat surface's at normal incidence, and the colour is that of its mirror reflection in daylight. They and ε are means over polarisations. The film is free-standing and has that mean ε, and the sunlight is AM1.5G. The sphere is far smaller than the wavelength, and a value for a range is a mean over photon energy.", "Local fields would change ε most for light polarised perpendicular to its layers.", "The lowest plasmon is taken as the first energy at which ε₁ rises through zero with an ε₂ under 2, or under 5 if that zero is sharp. The strongest peak of energy loss can lie far higher. Over 8 eV ε₁ often grazes zero, so the plasmon can be many eV wide, and another zero could have counted. Its energy hasn't been tested against measurement."], "structure": {"origin_choice": 2, "cell": {"a": 3.683, "c": 9.877}, "sites": [["Zr", "2c", 0.25, 0.25, 0.2156], ["Si", "2a", 0.75, 0.25, 0], ["Te", "2c", 0.25, 0.25, 0.6485]], "relaxed_in": "r²SCAN+rVV10", "starting_structure": "a measured one from the Crystallography Open Database"}, "values": {"unscreened_plasma_energy_of_free_electrons_eV": 3.4, "least_unscreened_plasma_energy_over_polarisations_eV": 1.38, "polarisation_of_plasmon_and_onset": "across c", "lowest_plasmon_eV": 18.29, "interband_onset_eV": null, "reflectance_percent": {"450 nm": 42, "550 nm": 40, "633 nm": 38, "650 nm": 37}, "permittivity_at_633_nm": {"ε1": 9.8, "ε2": 10}, "interband_ε2": {"0.5 eV": 45, "0.75 eV": 15, "1 eV": 8.1, "1.25 eV": 9.1, "1.5 eV": 9.1, "2 eV": 10, "3 eV": 12, "5 eV": 13}, "colour_CIELAB": {"L*": 69, "a*": -2, "b*": -3, "C*": 3}, "sunlight_absorbed_by_an_opaque_piece_percent": 56, "daylight_through_a_10_nm_film_percent": 34, "width_of_hyperbolic_range_eV": 0.18, "absorption_of_a_small_sphere_in_water_um2_per_um3": {"400 to 700 nm": 10, "700 to 1350 nm": 8.0}, "mean_interband_ε2_from_800_to_2500_nm": 14}, "ground_state": {"method": "r²SCAN+rVV10", "program": "dft", "energy_above_hull_meV_per_atom": 0, "magnetic_order": "none"}, "notes_on_the_results": {"notes": ["The free electrons' plasma energy is 3.40 eV (4.0 across c and 1.4 along c). The plasmon is given for light polarised across c, where the crystal conducts best. That polarisation's ε₁ first rises through zero at 1.25 eV, but with an ε₂ of 9.6 that is too damped to count as a plasmon. The lowest zero that is sharp, or has little loss, is the plasmon at 18.29 eV.", "Up to 8 eV, the mean ε₂ of the transitions between bands has a local peak of 14 at 4.2 eV. For light polarised across c, the ε₂ of the transitions between bands is already over 1 at 0.3 eV, the lowest energy that is looked at, so no onset is given. A clear window, in which it stays under 1 just above the plasmon, is looked for only where the plasmon lies under 5 eV.", "Between 0.5 and 5 eV, a small sphere of it in water absorbs with its most prominent peak at 1.18 eV, where its cross-section for each volume is 9.5 μm² per μm³ and ε is −1.9 + 9.5i for the polarisation that absorbs most. By 5 eV that cross-section has risen further, to 39. The sphere's plasmon needs ε₁ near −3.5 and a small ε₂.", "From 0.81 eV to 0.99 eV the crystal is hyperbolic: ε₁ is negative for one polarisation and positive for another, and in both larger in size than ε₂. The loss matters least at 0.88 eV, where ε is −19 + 13i across c and 11 + 7.0i along c. Its lower end is set by the positive ε₁, where ε is 8.0 + 8.4i along c. Its upper end is set by the negative ε₁, where ε is −9.9 + 10i across c."]}, "run_times": {"this_property": ["r²SCAN+rVV10 single point with independent-particle optics (6 atoms, 432 k-points, 49 empty bands): 16 min on 4 vCPUs (AMD EPYC)."]}}